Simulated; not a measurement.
{"formula": "FePS3", "space_group": "C2/m", "property": "each d shell's own U and V, and the gap and moments with them", "method": {"name": "linear response for U and V in r²SCAN, starting from the crystal as relaxed in r²SCAN+rVV10", "program": "dft", "settings": {"element": "Fe"}, "run_in": "r²SCAN+U+V", "as_run": ["The DFT code calculated U and V by linear response in r²SCAN, from small finite shifts of the levels, in the ground state's magnetic order and with no atom moved, and repeated that until they were self-consistent."], "by_quantity": ["band gap, spin moment of Fe: r²SCAN with its own U and V"], "in_general": "U, the repulsion within a d shell, and V, that with the ligands' p shells, come from their occupations' response to shifted levels, self-consistently in r²SCAN, on the ground state's structure and magnetic order. A U belongs to its functional and orbitals, here the 2+ ions'. Gaps missed measured ones by 0.4 eV on average in chlorides, bromides and chalcogenides, and 1 in oxides. MnF₂'s is over 3 eV too narrow. The DFT code calculates the states, their responses and each U and V. Our own scripts take means, gaps and orbitals' shares from its outputs, and the middle of any V that it gives only as a range.", "caveats": ["U and V are calculated, but the orbitals on which they act were chosen here partly for giving gaps nearer to some measured ones, perhaps including this crystal's."]}, "notes": ["The DFT code calculated U and V by linear response in r²SCAN, from small finite shifts of the levels, in the ground state's magnetic order and with no atom moved, and repeated that until they were self-consistent."], "values": {"mean_U_by_linear_response_in_r²SCAN_in_eV": 5.9, "mean_V_to_the_ligands_by_linear_response_in_r²SCAN_in_eV": 0.38, "band_gap_by_r²SCAN+U+V_in_eV": 2.8, "band_gap_by_r²SCAN+U_with_its_own_U_and_no_V_in_eV": 2.78, "largest_moment_of_an_atom_by_r²SCAN+U+V_in_μB": 3.6}, "structure": {"cell": {"a": 5.864, "b": 10.304, "c": 6.692, "beta": 107.13}, "sites": [["Fe", "4g", 0, 0.1762, 0], ["P", "4i", 0.4473, 0, 0.8291], ["S", "4i", 0.2381, 0, 0.2394], ["S", "8j", 0.2467, 0.3336, 0.2481]], "relaxed_in": "r²SCAN+rVV10", "starting_structure": "a measured one from the Crystallography Open Database"}, "notes_on_the_results": {"notes": ["U: Fe 5.90 eV. V: Fe–S 0.35 to 0.38 eV at 2.46 Å and 0.37 eV at 2.55 Å, with 0.40 eV at lengths between.", "Raising the d levels of one Fe atom drives electrons out of its shell at 0.0740 per eV with the potential held, and at 0.0520 once the other electrons have responded. U is roughly the difference of those two rates' reciprocals.", "Occupations of the natural d orbitals, out of 1: Fe, 6.20 electrons, majority 0.99 × 5 and minority 0.97, 0.12, 0.10, 0.02 × 2.", "Band gap: U and V give 2.80 eV, the same U alone gives 2.78 eV, and plain r²SCAN gives 0.60 eV.", "Moments within atomic spheres, with U and V, with the same U alone and with neither, in turn: Fe 3.60, 3.62 and 3.43 μB.", "Within 0.3 eV of the k-mesh's band edges, the valence band is 85% S p and 9% Fe d, and the conduction band 32% S p, 21% Fe d, 16% P p and 30% other orbitals. Here d is counted on the 2+ ions' orbitals, and the other orbitals are all the rest, such as s bands and the other cations' empty shells.", "The electrons can settle in more than one state. A run from free atoms, at a first guess of U, ends in a state 7 meV per atom above the one that was followed."]}, "run_times": {"this_calculation": ["r²SCAN+U+V self-consistent Hubbard parameters by finite-difference linear response in the cell and a supercell, with ground states and bands (160 atoms, 1 k-point, spin-polarised): 46 min on 60 vCPUs (AMD EPYC)."]}}